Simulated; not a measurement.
{"formula": "NaLaPo2", "space_group": "R-3m", "property": "relaxed structure and formation energy", "method": {"name": "r²SCAN+rVV10", "program": "our DFT code", "known_error": "On compounds with a large volume per atom in our tests, it missed measured formation enthalpies by 0.06 eV per atom and volumes by 1.7% on average."}, "notes": ["A learned potential took the relaxation's first steps, and DFT finished it. No distortion of lower symmetry was looked for, except any that an order of spins or orbitals brings, so the crystal may be unstable against one.", "The values with spin–orbit coupling rest on a further run, with no atom moved. All the others leave it out. In our tests on six compounds, our DFT code and VASP differed by 0.01 eV per atom on average in the coupling's effect on the formation energy.", "The hull is built from a list of measured and predicted phases of these elements, in the same method. Most of those were relaxed by a learned potential and then loosely by DFT, which in a few left the potential's cell as it was.", "Without spin–orbit coupling, which lowers free atoms of Tl, Pb, Bi and Po, the cohesive energy is too high.", "The density takes Po's mass number as 209.", "Nearly all the compounds of Po from which the hull is built are copies of like elements' compounds, so a missing competing phase is likelier than usual.", "Polonium has no stable isotope, so this crystal is radioactive.", "Without spin–orbit coupling, the gap in r²SCAN+rVV10 of a compound of Pb, Bi or Po can be far wider than the real one, as it is in PbTe and Bi₂Te₃.", "With spin–orbit coupling a gap in r²SCAN+rVV10 is usually too narrow, so it needn't be nearer the real one than the gap without."], "caution": "Some of these results are doubtful; see the notes after them.", "values": {"formation_energy_eV_per_atom": -1.381, "energy_above_hull_meV_per_atom": 0, "cohesive_energy_eV_per_atom": 3.94, "band_gap_eV": 1.54, "gap_is_direct": false, "least_direct_gap_eV": 2.32, "density_g_per_cm3": 6.63, "volume_Å3_per_atom": 36.32, "magnetic_order": "none", "formation_energy_with_spin_orbit_eV_per_atom": -1.285, "band_gap_with_spin_orbit_eV": 0.9, "least_direct_gap_with_spin_orbit_eV": 1.72, "dimensions_of_bonding": 3, "is_polar": false, "nearest_neighbours_Å": {"La–Po": 3.3, "Na–Po": 3.32}, "neighbours": {"Na": "6 Po at 3.32 Å [octahedron]", "La": "6 Po at 3.30 Å [octahedron]", "Po": "3 La at 3.30 Å and 3 Na at 3.32 Å"}, "lowest_mixture_of_other_formulas": [{"formula": "NaLa5Po8", "space_group": "I-4", "share_of_atoms": 0.7, "formation_energy_eV_per_atom": -1.518, "structure_is_by_analogy": true}, {"formula": "Na2Po", "space_group": "Fm-3m", "share_of_atoms": 0.3, "formation_energy_eV_per_atom": -0.943, "structure_is_by_analogy": true}], "energy_above_that_mixture_meV_per_atom": -35}, "structure": {"cell": {"a": 4.707, "c": 22.719}, "sites": [["Na", "3a", 0, 0, 0], ["La", "3b", 0, 0, 0.5], ["Po", "6c", 0, 0, 0.2494]], "relaxed_in": "r²SCAN+rVV10", "before_relaxation": {"source": "a guess, made by putting other elements into another crystal's structure, with its cell estimated from like compounds, by learned potentials and a fit to DFT's volumes", "space_group": "R-3m", "cell": {"a": 4.707, "c": 22.809}, "sites": [["Na", "3a", 0, 0, 0], ["La", "3b", 0, 0, 0.5], ["Po", "6c", 0, 0, 0.249]]}}, "notes_on_the_results": {"notes": ["The formation energy is relative to bcc Na, double hcp La and simple cubic Po.", "Another structure of this formula, one built by analogy with a form of NaPrTe₂, in space group Fd-3m, lies 1 meV per atom above the crystal, which counts as a tie, and has nearly the same volume.", "The relaxed crystal is itself among the listed phases, one built by analogy with a form of NaSmTe₂.", "No moments survive from a start with parallel spins.", "The band gap is indirect, from a point near k = (0.05, 0.05, 0) to the zone-boundary point k = (0, 0.5, 1). The least direct gap lies at the zone-boundary point k = (0, 0.5, 1). Here k is in the reciprocal axes of the conventional cell."]}, "run_times": {"relaxation_and_ground_state": ["The learned potential PET-MAD, first guess at the structure, which DFT may not use (4 atoms): 11 s on 4 vCPUs (Intel Xeon).", "Our DFT code, r²SCAN+rVV10 single point, 2 runs (4 atoms): 13 s (49 k-points) and 17 s (64 k-points, spin-polarised) on 4 vCPUs.", "Our DFT code, r²SCAN+rVV10 relaxation, 2 runs (4 atoms): 33 s (256 k-points, 4 steps) and 58 s (64 k-points, 10 steps) on 4 vCPUs (AMD EPYC).", "Our DFT code, r²SCAN+rVV10 single point with band energies, 4 runs (4 atoms, 64 k-points): from 9 s (bands at 19 k-points) to 11 s (bands at 57 k-points) on 4 vCPUs (AMD EPYC), summing to 41 s.", "Our DFT code, r²SCAN+rVV10+SOC single point with band energies (4 atoms, 49 k-points, bands at 11 k-points): 26 s on 4 vCPUs (AMD EPYC).", "Our DFT code, r²SCAN+rVV10+SOC single point with band energies (4 atoms, 49 k-points, with a search for the band edges over many further k-points): 29 s on 16 vCPUs (AMD EPYC).", "Together these used 21 vCPU-minutes."]}}